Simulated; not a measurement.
{"formula": "CaFeTi(PO4)3", "space_group": "R3c", "property": "magnetic ground state among collinear orders", "method": {"name": "r²SCAN+U (U = 2.5 eV on Fe and 1.4 eV on Ti)", "program": "dft", "known_error": "On oxides and halides with a U in our tests, it told rightly whether a magnet has a net moment or is an antiferromagnet in 158 of 184, missed measured ordered moments by 0.3 μB on average, and gave an order to 10 of 11 that really have none. Its competing phases and elements may have used one too. Put on one zero, their energies agreed within 0.13 meV per atom in nine of ten, but about one magnetic run in fifty ended in another state."}, "notes": ["The moments are spins alone, and a site's is that within a sphere whose radius is about 0.4 of its atom's shortest bond.", "A label such as O1 counts that element's sites, in the structure's order.", "In our tests on oxides, the gap in r²SCAN with a U missed measured ones by 0.5 eV on average, and was about as often too wide as too narrow."], "caution": "Some of these results are doubtful; see the notes after them.", "values": {"magnetic_order": "antiferromagnetic", "kind_of_order_is_decided_in_this_method": true, "net_moment_μB_per_formula_unit": 0.0, "site_moments_μB": {"Fe": [4.03, -4.03], "O1": [0.07, -0.07], "O4": [0.04, -0.04]}, "list_of_orders": [{"order": "the ground state's order (spins opposed in all of the Fe–Fe pairs at 6.14 Å)", "energy_meV_per_magnetic_atom": -18.3}, {"order": "spins opposed in 2/3 of the Fe–Fe pairs at 6.14 Å", "energy_meV_per_magnetic_atom": -12.2}, {"order": "spins opposed in half of the Fe–Fe pairs at 6.14 Å", "energy_meV_per_magnetic_atom": -9.2}, {"order": "spins opposed in 1/3 of the Fe–Fe pairs at 6.14 Å", "energy_meV_per_magnetic_atom": -6.1}, {"order": "parallel spins", "energy_meV_per_magnetic_atom": 0}]}, "structure": {"cell": {"a": 8.578, "c": 21.729}, "sites": [["Ca", "6a", 0, 0, 0], ["Fe", "6a", 0, 0, 0.145], ["Ti", "6a", 0, 0, 0.3508], ["P", "18b", 0.043, 0.375, 0.4137], ["O", "18b", 0.0099, 0.1995, 0.6891], ["O", "18b", 0.0288, 0.1879, 0.4143], ["O", "18b", 0.1524, 0.4721, 0.4722], ["O", "18b", 0.1631, 0.4791, 0.7487]], "relaxed_in": "r²SCAN+U (U = 2.5 eV on Fe and 1.4 eV on Ti)", "starting_structure": "a calculated one from the Materials Project"}, "ground_state": {"method": "r²SCAN+U", "program": "dft", "energy_above_hull_meV_per_atom": 0}, "notes_on_the_results": {"notes": ["By their coarse meshes of k-points, the list's energies can be several meV off.", "Spins are opposed in all of the Fe–Fe pairs at 6.14 Å and in none at 8.58 Å. The spins form alternating (001) layers, 3.6 Å apart. With its spins parallel, the net moment is 5.00 μB per formula unit, which counts the spin outside the spheres too.", "This is the lowest state found from six collinear starts. The list's distances and energies, per Fe, are from rougher runs with fewer k-points, on the structure relaxed from parallel spins. With the full k-points, and relaxed only where that promised a gain, this state lies 18.3 meV per Fe below parallel spins. Relaxing this order promised next to no gain, so its structure is the one to which the parallel start relaxed. The list leaves out the state without moments, which lies at +3159."]}}